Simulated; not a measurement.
{"formula": "C20H10BF2N3S4", "space_group": "P-1", "property": "point defect", "of": {"defect": "S vacancy", "site": ["S", "2i", 0.324, 0.0375, 0.8917]}, "method": {"name": "r²SCAN+rVV10 supercell at one k-point, searched from several starting structures in PBEsol, corrected for its size, and set against HSE06's band edges", "program": "VASP 6.6.1, with our DFT code for the band edges and the permittivity, and pydefect 0.10.1 for the correction", "known_error": "Seven anion vacancies' levels were 0.6 eV from measured ones on average; formation energies were 0.5 eV off for Schottky and Frenkel pairs, nearly all in halides, and a like calculation of neutral oxygen vacancies was 0.8 eV off."}, "notes": ["Charges from +2 to −2 were calculated, in a supercell of 160 atoms whose images lie 12.6 Å apart. There, at one mean-value k-point, away from Γ, VASP relaxed 16 defect structures with PBEsol, and then, with r²SCAN+rVV10, the best at each charge that the defect held. A relaxation stops, often at its first step in the second functional, once it is predicted to gain under 4 meV more in the first or 8 meV in the second, and that gain is counted. One that runs out of steps may have up to 50 meV left. The size correction (after Kumagai and Oba) uses a static permittivity of 3.0 to 4.6 by axis. Of the four sites that S has, only three were calculated."], "caution": "Some of these results are doubtful; see the notes after them.", "structure": {"cell": {"a": 7.409, "b": 11.928, "c": 11.904, "alpha": 64.96, "beta": 84.01, "gamma": 77.34}, "sites": [["C", "2i", 0.049, 0.4396, 0.2525], ["C", "2i", 0.0779, 0.3853, 0.1658], ["C", "2i", 0.1231, 0.293, 0.0117], ["C", "2i", 0.2055, 0.4762, 0.2662], ["C", "2i", 0.2123, 0.9823, 0.7259], ["C", "2i", 0.2243, 0.1115, 0.6675], ["C", "2i", 0.2325, 0.5267, 0.3531], ["C", "2i", 0.2409, 0.3395, 0.5668], ["C", "2i", 0.2458, 0.4682, 0.4829], ["C", "2i", 0.2586, 0.9805, 0.2328], ["C", "2i", 0.2553, 0.3805, 0.1131], ["C", "2i", 0.2627, 0.931, 0.8476], ["C", "2i", 0.2793, 0.6564, 0.4268], ["C", "2i", 0.2842, 0.0379, 0.3081], ["C", "2i", 0.2887, 0.7834, 0.4037], ["C", "2i", 0.2813, 0.328, 0.0245], ["C", "2i", 0.2809, 0.1565, 0.7462], ["C", "2i", 0.2877, 0.2857, 0.69], ["C", "2i", 0.3149, 0.9636, 0.4339], ["C", "2i", 0.3161, 0.835, 0.4837], ["H", "2i", 0.0777, 0.5492, 0.6955], ["H", "2i", 0.0991, 0.2519, 0.9507], ["H", "2i", 0.1664, 0.9295, 0.6833], ["H", "2i", 0.2341, 0.0318, 0.1343], ["H", "2i", 0.2686, 0.8353, 0.9155], ["H", "2i", 0.2817, 0.1383, 0.2683], ["H", "2i", 0.3286, 0.3388, 0.7342], ["H", "2i", 0.3384, 0.0067, 0.4935], ["H", "2i", 0.34, 0.7749, 0.5811], ["H", "2i", 0.4074, 0.3165, 0.9728], ["B", "2i", 0.2491, 0.7742, 0.205], ["N", "2i", 0.2558, 0.6471, 0.3195], ["N", "2i", 0.2621, 0.8568, 0.2806], ["N", "2i", 0.2751, 0.5518, 0.5272], ["S", "2i", 0.0567, 0.6759, 0.8946], ["S", "2i", 0.1838, 0.2305, 0.5207], ["S", "2i", 0.324, 0.0375, 0.8917], ["S", "2i", 0.3892, 0.4442, 0.1715], ["F", "2i", 0.0902, 0.8173, 0.1383], ["F", "2i", 0.403, 0.7764, 0.1278]], "relaxed_in": "r²SCAN+rVV10", "starting_structure": "a measured one from the Crystallography Open Database"}, "values": {"host_band_gap_eV": 2.39, "stable_charges": [0], "further_charges_may_be_stable": true, "transition_levels": [], "formation_energy_with_fermi_level_at_valence_band_top_eV": {"+2": 4.36, "0": 3.5}, "formation_energy_with_fermi_level_in_mid_gap_eV": 3.5, "growth_for_these_energies": {"chemical_potentials_from_elements_at_0_K_eV": {"S": -0.09}, "in_equilibrium_with": ["the phases into which the crystal would decompose, in its place", "elemental C", "solid (NH₄)₂S₅ from the Materials Project", "solid (NH₄)₂S from OQMD", "solid CH₄ from the Materials Project"]}}, "ground_state": {"method": "r²SCAN+rVV10", "program": "our DFT code", "energy_above_hull_meV_per_atom": 246, "magnetic_order": "none"}, "notes_on_the_results": {"notes": ["Aligned by the mean electrostatic potential, HSE06's valence-band top lies 0.26 eV below r²SCAN+rVV10's, and its conduction-band bottom 0.35 eV above r²SCAN+rVV10's, whose gap is 1.78 eV with the supercell's settings. Unless it is said below, a deep level stays put while those edges move, so its depth changes by that edge's shift.", "The defect is neutral at every Fermi level, with no level in the gap. It isn't clear whether one of its orbitals shifts with a band edge from r²SCAN to HSE06, which leaves its donor level (between 1.99 and 2.39 eV below the conduction-band bottom) unsettled.", "At a charge of 0, one H atom nearby moves 1.7 Å towards the site, and then has 1 C at 1.08 Å, and two C have formed a bond of 1.55 Å.", "By these energies the crystal can't form from F₂, H₂ and N₂ at 1000 K and 1 bar (−1.09 eV for F, −0.71 eV for H and −1.03 eV for N), so, of the growths that its competing phases allow, the one that needs the least of those gases is taken, whether or not it is the best. These energies put the crystal 246 meV per atom above its competing phases of other formulas, so it is taken as level with them, which narrows the chemical potentials' range or fixes them.", "It didn't settle on every site, so a lower one may have been missed.", "These further numbers aren't settled. A state at a charge of +1 isn't counted, since a carrier is too loosely held for this method to be trusted on its energy. If it is counted, then by r²SCAN+rVV10's own states, at +2, +1 and 0, (+1/0) lies 0.14 eV above the valence-band top. A carrier in a wide orbital is counted from its band edge there, and moves with it from r²SCAN to HSE06. The energy of so spread a hole depends on the cell. At its one k-point, the perfect crystal's highest filled level lies 0.02 eV below the valence-band top.", "No growth is in equilibrium with so unstable a crystal. Its own atoms' chemical potentials are on average 0.25 eV higher than those that are used, and one element's may be many times that, which would shift the formation energies, but not the levels.", "At a charge of +2, where it isn't stable, the last carriers may be the band's own, which only so small a cell holds near the defect. Only the nearest neighbours are listed, so longer bonds may be left out.", "The remaining notes are on the crystal's structure and ground state.", "In our tests on crystals of molecules, so narrow a gap in r²SCAN+rVV10 was typically 25 to 40% narrower than HSE06's, which may itself be too narrow."]}, "run_times": {"this_property": ["Our DFT code, r²SCAN single point, 2 runs (80 atoms): 18 s (45 k-points) and 25 s (12 k-points) on 16 vCPUs.", "Our DFT code, r²SCAN single point with band energies, 3 runs (80 atoms): from 16 s (24 k-points, bands at 4 k-points) to 48 s (12 k-points, bands at 45 k-points) on 16 vCPUs, summing to 1.7 min.", "Our DFT code, HSE06 single point with band energies (80 atoms, 8 k-points, bands at 2 k-points): 6.6 min on 32 vCPUs (Intel Xeon).", "Our DFT code, r²SCAN DFPT Γ-point phonons, permittivity and Born charges with their ground state (80 atoms, 24 k-points, further k-points of its own for the field's response): 16 min on 16 vCPUs (Intel Xeon).", "pydefect, finite-size charge corrections, 13 runs: 2 to 3 s each on 4 vCPUs (AMD EPYC), summing to 31 s.", "Its runs, timed or not, include those on the perfect crystal, and any on an element, but not those behind its hull of competing phases."]}}